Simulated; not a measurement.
{"formula": "MgZn7Se8", "space_group": "F-43m", "property": "a dopant's or impurity's charge states, levels and formation energy", "of": {"defect": "Bi on Zn's site", "site": ["Zn", "4b", 0.5, 0.5, 0.5]}, "series": ["Guests on Zn's site in MgZn7Se8 (F-43m)", "Bi on Zn's site in different crystals"], "results": {"r²SCAN": {"method": {"name": "r²SCAN supercell at one k-point, searched from several starting structures in PBEsol, corrected for its size, and set against HSE06's band edges, with the energies of the states that are stable or nearly so from a larger supercell of 128 atoms", "program": "VASP 6.6.1 for the supercells and the alignment of the band edges, and our DFT code for the host's permittivities, gap in HSE06 and competing phases, with our own scripts for the search, the relaxations and the size correction", "known_error": "As it's run here, against 16 measured levels of s and p elements on a site (12 in Si or Ge), this method was 0.09 eV off on average, or 7% of the gap (34% at worst), where guessing mid-gap is 31% off. That passed our mark. It gave no value for 2 more. The tests of the method as it's run here weren't blind: the calculation, and our rules for which values count, were refined after results on those cases had been seen, though nothing was fitted to them. Formation energies were checked only for 8 interstitial 3d metals in Si, and were 0.43 eV (16%) from measured ones on average, and mostly too low.", "formation_energies": "They are VASP's, all raised by 0.04 eV, which is our DFT code's difference from it on single points at a charge of +1, each with its own elements. That is because VASP's PAW files here are lighter."}, "values": {"host_band_gap_in_HSE06_eV": 2.5, "stable_charges": [1, 0], "further_charges_may_be_stable": true, "transition_levels": [{"charges": "+1/0", "rests_on": "the carrier's orbital in the distorted cell without it, which avoids self-interaction", "above_valence_band_eV": 1.98, "below_conduction_band_eV": 0.52, "kind": "electron localised at the defect"}], "formation_energy_with_fermi_level_at_valence_band_top_eV": {"+2": -0.1, "+1": -0.13, "0": 1.85, "-1": 4.61}, "formation_energy_with_fermi_level_in_mid_gap_eV": 1.12, "growth_for_these_energies": {"favours_the_defect": "most", "chemical_potentials_from_elements_at_0_K_eV": {"Bi": 0.0, "Zn": -0.99}, "in_equilibrium_with": ["the phases into which the crystal would decompose, in its place", "elemental Bi", "solid Bi₂Se₃ from the Materials Project", "solid ZnSe from the Materials Project"]}, "unpaired_electrons": {"+1": 0, "0": 1}, "capture_of_a_carrier": {"charge_before": 0, "captures": "hole", "zero_phonon_line_eV": 1.98, "relaxation_energy_eV": 0.76, "mean_phonon_energy_meV": 14, "huang_rhys_factor": 55.4, "classical_barrier_to_nonradiative_capture_eV": 0.49, "emission_peak_if_radiative_eV": 1.22, "emission_width_at_300_K_eV": 0.47}}, "bader_charges": {"method": "Bader's partition of r²SCAN's density in our DFT code, on VASP's structures and spins, in units of e. They are usually much smaller than formal charges.", "by_the_cell's_charge": {"+1": {"guest": 1.11, "atom_that_it_replaces": 0.84, "nearest_neighbours": [{"element": "Se", "count": 4, "mean_charge": -0.8, "in_the_perfect_crystal": -0.84}]}}}, "second_code": {"method": "Our DFT code repeated the stable states in r²SCAN as single points on VASP's structures and spins, with its own PAW files and its own energies of the elements. It then searched each for a lower electronic state, with the spin free and the atoms held. The structures, the band edges, any change in a larger supercell and any hydrogen-like estimate are taken from the first calculation, so those aren't checked. For a localised carrier only the closed shell at its structure was repeated, since its energy is taken from that.", "levels_above_valence_band": {"(+1/0)": {"VASP_eV": 1.98, "dft_eV": 2.0, "difference_as_percent_of_the_gap": 0.7}}, "formation_energy_from_the_elements_in_mid_gap": {"VASP_eV": 2.07, "dft_eV": 2.11, "difference_as_percent": 1.9}, "search_by_charge": {"+1": "It found no state more than 0.05 eV lower."}}}, "HSE06": {"method": {"name": "HSE06 supercell at one k-point, with the atoms relaxed from where r²SCAN left them after a search in PBEsol, and corrected for its size, with r²SCAN's changes of energy in a larger supercell of 128 atoms", "program": "Our DFT code, after the semilocal runs in VASP 6.6.1, with our own scripts for the search, the relaxations and the size correction", "known_error": "As it's run here, against 18 measured levels of s and p elements on a site (13 in Si or Ge), this method was 0.08 eV off on average, or 9% of the gap (36% at worst), and mostly too high, where guessing mid-gap is 32% off. That passed our mark. The tests of the method as it's run here weren't blind: the calculation, and our rules for which values count, were refined after results on those cases had been seen, though nothing was fitted to them."}, "values": {"host_band_gap_eV": 2.5, "stable_charges": [1, 0], "further_charges_may_be_stable": true, "transition_levels": [{"charges": "+1/0", "above_valence_band_eV": 2.12, "below_conduction_band_eV": 0.37}], "capture_of_a_carrier": {"charge_before": 0, "captures": "hole", "zero_phonon_line_eV": 2.12, "relaxation_energy_eV": 0.82, "mean_phonon_energy_meV": 14, "huang_rhys_factor": 59.2, "classical_barrier_to_nonradiative_capture_eV": 0.52, "emission_peak_if_radiative_eV": 1.3, "emission_width_at_300_K_eV": 0.49}}}, "DD-RSH-CAM": {"method": {"name": "DD-RSH-CAM supercell at one k-point, with the atoms relaxed from where r²SCAN left them after a search in PBEsol, and corrected for its size, with r²SCAN's changes of energy in a larger supercell of 128 atoms", "program": "Our DFT code, after the semilocal runs in VASP 6.6.1, with our own scripts for the search, the relaxations and the size correction", "known_error": "As it's run here, against 16 measured levels of s and p elements on a site (13 in Si or Ge), this method was 0.10 eV off on average, or 10% of the gap (42% at worst), and mostly too high, where guessing mid-gap is 31% off. That passed our mark. It gave no value for 2 more. The tests of the method as it's run here weren't blind: the calculation, and our rules for which values count, were refined after results on those cases had been seen, though nothing was fitted to them."}, "values": {"host_band_gap_eV": 3.2, "stable_charges": [2, 1, 0, -1], "further_charges_may_be_stable": true, "transition_levels": [{"charges": "+2/+1", "above_valence_band_eV": 0.29, "below_conduction_band_eV": 2.91}, {"charges": "+1/0", "above_valence_band_eV": 2.45, "below_conduction_band_eV": 0.75}, {"charges": "0/-1", "above_valence_band_eV": 3.05, "below_conduction_band_eV": 0.16}], "capture_of_a_carrier": {"charge_before": 0, "captures": "hole", "zero_phonon_line_eV": 2.45, "relaxation_energy_eV": 0.81, "mean_phonon_energy_meV": 15, "huang_rhys_factor": 55.1, "classical_barrier_to_nonradiative_capture_eV": 0.83, "emission_peak_if_radiative_eV": 1.64, "emission_width_at_300_K_eV": 0.49}}}}, "agreement": "The functionals r²SCAN, HSE06 and DD-RSH-CAM agree that this defect can turn positive (a donor level), but not on whether it can also turn negative (an acceptor level): in r²SCAN and HSE06 it is stable at a charge of +1 and 0; in DD-RSH-CAM at +2, +1, 0 and −1. A level counts here however deep it is, and needn't dope the crystal. Further charges may be stable in each. The one level that can be compared is (+1/0): r²SCAN, HSE06 and DD-RSH-CAM put it 79%, 85% and 77% of the way up their gaps, and differ by 8% of the gap. These results aren't independent: the hybrids start from r²SCAN's structures and spins, or from each other's, and try no other charge, and r²SCAN takes HSE06's band edges.", "formation_energy_from_the_elements_in_mid_gap": {"about": "The guest comes from its element at 0 K, and any atom that it replaces returns to its own, so no compound limits their chemical potentials. The Fermi level is in the middle of HSE06's gap, and each method has its own lowest charge there. The elements have r²SCAN's structures and magnetic orders in each method, but for weak moments and moves worth under 0.05 eV, and any change that r²SCAN found in a larger supercell is added in each. Unless it's noted otherwise, the r²SCAN and rev-vdW-DF2 values are VASP's, shifted by our DFT code's difference from it on single points in r²SCAN. The HSE06 value comes from the same code and supercells as its levels, with no dispersion forces. The rev-vdW-DF2 value comes from single points in VASP on r²SCAN's structures and spins, at each charge within 0.5 eV of the lowest in r²SCAN. HSE06's and rev-vdW-DF2's formation energies haven't been checked against measurements.", "r²SCAN": {"program": "VASP, shifted towards our DFT code", "charge": 1, "energy_eV": 2.11}, "HSE06": {"program": "our DFT code", "charge": 1, "energy_eV": 2.35, "by_charge_with_fermi_level_at_valence_band_top_eV": {"+1": 1.1, "0": 3.22}}, "rev-vdW-DF2": {"program": "VASP, shifted towards our DFT code", "charge": 1, "energy_eV": 1.94}, "agreement": {"on_the_sign": "they agree", "spread_eV": 0.41, "spread_as_percent_of_the_mean_size": 19}}, "explaining_quantities": {"about": "These are for the first supercell, and the charges that came out stable, except those whose energy is only an estimate. Each functional relaxes from the last one's structure, and stops once it's predicted to gain under 8 meV more (16 in r²SCAN, after its first step), so distances may be a few hundredths of an Å off its own minimum, or still the last one's. One k-point can split bonds that should be equal, by as much as 6% for a soft centre in a narrow gap, and so a splitting of that size doesn't show a real distortion. A guest's move off its site may be false too. Orbitals are Kohn–Sham ones at the supercell's one k-point, which misses the band edges, and count from that functional's own valence-band top with no correction for the cell's charge, so they aren't transition levels. The nearest atoms needn't all be bonded.", "host_band_edges_on_r²SCAN's_structure_with_the_mean_potentials_aligned": {"r²SCAN": {"valence_band_top_eV": 0.0, "conduction_band_bottom_eV": 1.95}, "HSE06": {"valence_band_top_eV": -0.34, "conduction_band_bottom_eV": 2.16}}, "host_static_permittivity_in_r²SCAN_principal_values": [9.2, 9.2, 9.2], "r²SCAN": {"moments_and_shares": "within VASP's atomic spheres", "nearest_atoms_of_the_replaced_atom_Å": {"Se": [2.47, 2.47, 2.47, 2.47]}, "by_charge": {"+1": {"no_atom_moved_in_this_functional": true, "nearest_atoms_Å": {"Se": [2.79, 2.8, 2.8, 2.81]}, "guest_off_its_site_Å": 0.05, "largest_move_of_a_host_atom_Å": 0.35, "the_cell's_moment_μB": 0, "highest_filled_orbital": {"eV": 0.04, "percent_on_the_guest": 12}, "lowest_empty_orbital": {"eV": 2.49, "percent_on_the_guest": 46}}, "0": {"nearest_atoms_Å": {"Se": [2.79, 2.79, 2.8, 3.21]}, "guest_off_its_site_Å": 0.7, "largest_move_of_a_host_atom_Å": 0.47, "percent_of_the_trapped_carrier_on_the_guest": 57}}}, "HSE06": {"moments_and_shares": "Hirshfeld's and Voronoi's, in our DFT code", "nearest_atoms_of_the_replaced_atom_Å": {"Se": [2.47, 2.47, 2.47, 2.47]}, "by_charge": {"+1": {"nearest_atoms_Å": {"Se": [2.77, 2.79, 2.79, 2.79]}, "guest_off_its_site_Å": 0.06, "largest_move_of_a_host_atom_Å": 0.34, "the_cell's_moment_μB": 0, "highest_filled_orbital": {"eV": 0.22, "percent_on_the_guest": 10}, "lowest_empty_orbital": {"eV": 3.05, "percent_on_the_guest": 36}}, "0": {"nearest_atoms_Å": {"Se": [2.78, 2.78, 2.78, 3.21]}, "guest_off_its_site_Å": 0.74, "largest_move_of_a_host_atom_Å": 0.46, "the_cell's_moment_μB": 1, "moment_on_the_guest_μB": 0.56, "highest_filled_orbital": {"eV": 1.62, "percent_on_the_guest": 45}, "lowest_empty_orbital": {"eV": 2.92, "percent_on_the_guest": 44}}}}, "DD-RSH-CAM": {"moments_and_shares": "Hirshfeld's and Voronoi's, in our DFT code", "nearest_atoms_of_the_replaced_atom_Å": {"Se": [2.47, 2.47, 2.47, 2.47]}, "by_charge": {"+2": {"nearest_atoms_Å": {"Se": [2.72, 2.72, 2.72, 2.72]}, "guest_off_its_site_Å": 0.04, "largest_move_of_a_host_atom_Å": 0.3, "the_cell's_moment_μB": 1, "moment_on_the_guest_μB": 0.03, "highest_filled_orbital": {"eV": 0.0, "percent_on_the_guest": 10}, "lowest_empty_orbital": {"eV": 1.21, "percent_on_the_guest": 12}}, "+1": {"nearest_atoms_Å": {"Se": [2.77, 2.78, 2.78, 2.79]}, "guest_off_its_site_Å": 0.06, "largest_move_of_a_host_atom_Å": 0.34, "the_cell's_moment_μB": 0, "highest_filled_orbital": {"eV": 0.35, "percent_on_the_guest": 10}, "lowest_empty_orbital": {"eV": 3.59, "percent_on_the_guest": 38}}, "0": {"nearest_atoms_Å": {"Se": [2.78, 2.78, 2.78, 3.18]}, "guest_off_its_site_Å": 0.76, "largest_move_of_a_host_atom_Å": 0.46, "the_cell's_moment_μB": 1, "moment_on_the_guest_μB": 0.55, "highest_filled_orbital": {"eV": 1.78, "percent_on_the_guest": 45}, "lowest_empty_orbital": {"eV": 3.45, "percent_on_the_guest": 45}}, "-1": {"nearest_atoms_Å": {"Zn": [2.77], "Se": [2.8, 2.81, 2.82, 3.34]}, "guest_off_its_site_Å": 0.78, "largest_move_of_a_host_atom_Å": 0.71, "the_cell's_moment_μB": 0, "highest_filled_orbital": {"eV": 1.78, "percent_on_the_guest": 37}, "lowest_empty_orbital": {"eV": 4.0, "percent_on_the_guest": 18}}}}}, "structure": {"host": {"relaxed_in": "r²SCAN", "relaxed_by": "our DFT code", "cell": {"a": 11.404}, "sites": [["Mg", "4a", 0, 0, 0], ["Zn", "4b", 0.5, 0.5, 0.5], ["Zn", "24g", 0.0001, 0.25, 0.25], ["Se", "16e", 0.128, 0.128, 0.128], ["Se", "16e", 0.6251, 0.6251, 0.6251]], "starting_structure": "an ordered model of a disordered alloy, made by putting other elements into a structure from the Materials Project or the Crystallography Open Database and relaxing it with the learned potential PET-OMat"}, "defect_in_r²SCAN": {"supercell_vectors_Å": [[0.0, 11.404, 0.0], [-11.404, 0.0, 0.0], [0.0, 0.0, 11.404]], "the_16_nearest_atoms_from_the_guest_by_charge_Å": {"+1": [["Se", -1.61, -1.61, 1.6], ["Se", 1.58, -1.68, -1.59], ["Se", -1.68, 1.58, -1.59], ["Se", 1.59, 1.59, 1.68], ["Zn", 2.88, -0.01, -2.89], ["Zn", 2.89, 2.89, 0.01], ["Zn", -0.01, 2.89, -2.89], ["Zn", -2.97, 2.9, 0.07], ["Zn", -0.06, 2.9, 2.97], ["Zn", 2.9, -2.97, 0.07], ["Zn", 2.91, -0.07, 2.97], ["Zn", -2.97, -0.07, -2.91], ["Zn", -0.07, -2.97, -2.91], ["Zn", -2.95, 0.01, 2.95], ["Zn", 0.02, -2.95, 2.95], ["Zn", -2.95, -2.95, -0.02]], "0": [["Se", -2.14, 1.27, -1.28], ["Se", 1.27, 1.27, 2.14], ["Se", 1.27, -2.14, -1.28], ["Se", -1.86, -1.85, 1.85], ["Zn", 2.52, 2.52, 0.42], ["Zn", -0.42, 2.52, -2.53], ["Zn", 2.52, -0.42, -2.53], ["Se", 3.83, 1.05, -1.06], ["Se", 1.05, 3.83, -1.06], ["Se", 1.05, 1.05, -3.84], ["Zn", 2.52, -0.45, 3.36], ["Zn", -3.35, -0.45, -2.52], ["Zn", -0.45, -3.35, -2.53], ["Zn", -0.45, 2.52, 3.36], ["Zn", 2.52, -3.35, 0.44], ["Zn", -3.36, 2.52, 0.44]]}}}, "notes": {"on all the methods": ["Charges from +3 to −1 were calculated, in a supercell of 64 atoms whose images lie 11.4 Å apart. There, at one mean-value k-point, away from Γ, VASP relaxed 75 defect structures with PBEsol, and then, with r²SCAN, the best at each charge that the defect held. A relaxation stops, often at its first step in the second functional, once it is predicted to gain under 4 meV more in the first or 8 meV in the second (16 after its first step), and that gain is counted. One that runs out of steps may have up to 50 meV left. The size correction (after Kumagai and Oba) uses a static permittivity of 9.2. Of the structures in PBEsol, 32 began from random distortions on the reported site, at charges of +2, +1, 0 and −1. Where PBEsol left other forms near the best there, the lowest few were relaxed in r²SCAN too. Last, six in PBEsol began from the best structure of a nearby charge. That stage, with its finds carried to nearby charges, lowered the first supercell's own state by 0.14 eV at −1. Each of two sites of Zn had its own search through the charges. The numbers here are for the site Zn1, on which the defect costs least in r²SCAN, to within 0.05 eV, at a charge of 0.", "The levels on the other site are only for information, and are from r²SCAN's energies in the first supercell, counted from HSE06's valence-band top. On Zn2 it costs 0.09 eV more in mid-gap, and has (+2/+1) at 0.02 eV; (+1/0) at 1.95 eV.", "Only the nearest neighbours are listed, so longer bonds may be left out.", "An element's sites are numbered in the order in which the structure lists them.", "Every value leaves out spin–orbit coupling, which in r²SCAN narrows the host's gap by 0.12 eV (6%).", "The host was relaxed with its symmetry kept. On a coarser k-mesh that both codes took, VASP's gap with the supercell's PAW files differs from our DFT code's in HSE06 by −0.019 eV (−0.7%), and in DD-RSH-CAM by −0.023 eV (−0.7%).", "DD-RSH-CAM's share of exact exchange comes from the electronic permittivity in r²SCAN, and wasn't made self-consistent. Fitted to the screening in the random-phase approximation on r²SCAN's bands, its inverse range is 1.22 Å⁻¹.", "The search can still miss a lower structure. In 91 settled defects of a random sample, twelve further random starting structures at each charge that they held lowered the least energy at some Fermi level by over 0.1 eV in 11, in r²SCAN's first supercell. The median of those falls was 0.4 eV (17% of the gap), and the largest 1.9 eV. Counting unstable charges too, 27 of 424 states fell by over 0.1 eV. This record's values include no such further random structures.", "At a charge of −1, the stage with random starts replaced the search's earlier state, for a gain of under 0.5 eV. That earlier state didn't go on to any larger supercell or hybrid, where it could be the lower. ", "To scale any error here, 0.1 eV is 4% of this crystal's gap in HSE06. The tests and other runs of ours that the methods' notes cite mostly used earlier builds of the programs."], "on r²SCAN": ["Aligned by the mean electrostatic potential, HSE06's valence-band top lies 0.34 eV below r²SCAN's, and its conduction-band bottom 0.20 eV above r²SCAN's, whose gap is 1.95 eV with the supercell's settings. Unless it is said below, a deep level stays put while those edges move, so its depth changes by that edge's shift.", "With r²SCAN, VASP also relaxed the states that are stable or nearly so in a larger supercell, of 128 atoms whose images lie 16.1 Å apart, and corrected them likewise. That changed their energies by +0.09 eV at +2, +0.01 eV at +1, +0.08 eV at 0, +0.04 eV at 0 with the electron trapped and +0.11 eV at −1. The results include those changes, while the structures are the first cell's. Any other charge takes the change of the nearest one that was repeated without a trapped carrier. Counting from the valence-band top, the first cell alone gave (+2/+1) at 0.05 eV; (+1/0) at 1.96 eV.", "At the level (+1/0) the electron is localised on a single Bi (one with 4 Se neighbours). Its energy is taken from the orbital that it fills, in the distorted cell with that orbital empty, since r²SCAN would spread it out, and moves with the conduction-band bottom from r²SCAN to HSE06. It isn't known whether the defect can turn negative, since no starting structure put a second electron into the first one's distortion.", "At a charge of +1, it has 4 Se at 2.80 Å, where Zn had 4 Se at 2.47 Å. At a charge of 0 the defect has the localised electron. 57% of its orbital is on one Bi, with 17% on one Se nearby. The Bi's 4 bonds to Se, of 2.80 Å, change by between −0.01 and +0.43 Å. The Bi moves 0.58 Å relative to those neighbours.", "At a charge of −1 it or the atoms near it can rearrange, but the best such structure that was found misses being stable by 0.26 eV where it comes nearest: it has 1 Zn at 2.69 Å and 3 Se at 2.80 to 2.83 Å, where Zn had 4 Se at 2.47 Å (of which 1 Se is now 3.37 Å away), and lies 0.8 Å off the site, and one Zn atom has moved 0.8 Å towards the defect's site.", "These energies put the crystal 8 meV per atom above its competing phases of other formulas, which is within the functional's error, so it is taken as level with them, which narrows the chemical potentials' range or fixes them.", "At a charge of 0 the defect can capture a hole from the valence-band top, which frees 1.98 eV. The atoms then move, by 9.7 amu^½ Å in mass-weighted distance, and give 0.76 eV to phonons, so the emission peaks at 1.22 eV. That relaxation includes its change of +0.15 eV from the first supercell to the larger one in r²SCAN. Of the first supercell's 0.61 eV, 0.07 eV is the correction for the cell's size, mostly for the ions' polarisation beyond it. The motion and its forces are only those within the cell. By the forces that set off that motion, the phonons' mean energy is 14 meV, and so the Huang–Rhys factor is 55. That makes the band 0.24 eV wide at half its height in the cold, and 0.47 eV at 300 K. The two states' parabolas cross 0.49 eV up, which is the classical barrier to capture without light. Any error in HSE06's gap passes into these energies. Stiff modes rule the phonons' mean energy, so the Huang–Rhys factor is a lower bound. In our tests of an earlier version of this method in GaN, emission peaks were 0.15 to 0.9 eV too low, or 4 to 26% of its gap.", "Spin–orbit coupling is left out, and could move a level in the 6p shell of Bi by half an eV or more, though hardly one in its 6s shell.", "These numbers aren't settled, and are only for information. With the Fermi level at the valence-band top, the formation energy came out at 0.42 eV at a charge of +3.", "With the Fermi level less than 0.13 eV above the valence-band top its energy is below zero, so it would form until it had pushed the Fermi level back.", "HSE06 often makes so wide a gap too narrow, by a few tenths of an eV or, in the widest, by over 2 eV, so levels may lie further from one edge or both than is given, and one just inside the true gap may be missed. The edges' error also passes into the formation energies of charged states, and of those with a shallow or localised carrier.", "The chemical potentials rest on energies at 0 K in r²SCAN, by our DFT code, of the elements, the host and any competing phases, each relaxed within its symmetry and searched for lower magnetic states in small cells. Those phases were picked from lists of known and predicted crystals by earlier calculations and learned potentials' estimates, so one may have been missed. Unmeasured cells that seem to be only the host with a little of the guest weren't counted."], "on HSE06": ["Our DFT code then relaxed the perfect cell and six of the defect's structures in HSE06, on the same lattice. The perfect cell's atoms hardly moved. The valence-band top and the gap of 2.50 eV are HSE06's by our DFT code for the crystal's own cell, whose atoms were relaxed likewise, but on a k-mesh and with its symmetry kept. That hardly changed the gap.", "At each structure's end our DFT code searched for a lower electronic state, with the net spin free. The atoms were held in that search, so it can miss a state that is lower only once they have moved. For the states that count it found none more than 0.03 eV lower.", "With r²SCAN, VASP also relaxed the states that are stable or nearly so in a larger supercell, of 128 atoms whose images lie 16.1 Å apart, and corrected them likewise. That changed their energies by +0.09 eV at +2, +0.01 eV at +1, +0.04 eV at 0 and +0.11 eV at −1. HSE06 wasn't run in that cell, and its energies at those charges are given the same changes. Any other charge takes the change of the nearest one that was repeated without a trapped carrier. Where its own electron is spread and not trapped, that state takes the change of the one without it.", "As the Fermi level rises through the gap, the defect's charge goes from +1 to 0. (+1/0) lies 2.12 eV above the valence-band top and 0.37 eV below the conduction-band bottom. No negative state was found to be stable in the gap (but no starting structure put a second electron into the first one's distortion).", "Counting from the valence-band top, the study from r²SCAN's energies, in the same gap, has (+1/0) at 1.98 eV. That study's energy at a charge of 0 isn't plain r²SCAN's, whose self-interaction tends to spread a carrier. The trapped electron's energy is taken from its orbital, as calculated in the same structure without that carrier.", "At a charge of +1, it has 4 Se at 2.78 Å, where Zn had 4 Se at 2.47 Å. At a charge of 0, with one unpaired electron and 56% of the atoms' spin on one Bi, it has 4 Se at 2.78 to 3.21 Å, where Zn had 4 Se at 2.47 Å, and lies 0.7 Å off the site.", "At a charge of −1 it can rearrange, but the best such structure that was found misses being stable by 0.15 eV where it comes nearest: it has 1 Zn at 2.70 Å and 3 Se at 2.80 to 2.84 Å, where Zn had 4 Se at 2.47 Å (of which 1 Se is now 3.36 Å away), and lies 0.8 Å off the site, and one Zn atom has moved 0.8 Å towards the defect's site.", "The defect's own relaxation in HSE06 gained 0.05 eV at +3, 0.02 eV at +2, 0.01 eV at +1, 0.01 eV at 0 and 0.02 eV at −1. With self-interaction taken out, the study in r²SCAN traps an electron 0.52 eV from the conduction-band bottom, at a charge of 0. Methods can differ by half an eV or more on such a carrier, even on one structure.", "At a charge of 0 the defect can capture a hole from the valence-band top, which frees 2.12 eV. The atoms then move, by 10.3 amu^½ Å in mass-weighted distance, and give 0.82 eV to phonons, so the emission peaks at 1.30 eV. That relaxation includes its change of +0.15 eV from the first supercell to the larger one in r²SCAN. Of the first supercell's 0.67 eV, 0.08 eV is the correction for the cell's size, mostly for the ions' polarisation beyond it. The motion and its forces are only those within the cell. By the forces that set off that motion, the phonons' mean energy is 14 meV, and so the Huang–Rhys factor is 59. That makes the band 0.25 eV wide at half its height in the cold, and 0.49 eV at 300 K. The two states' parabolas cross 0.52 eV up, which is the classical barrier to capture without light. Any error in HSE06's gap passes into these energies. Stiff modes rule the phonons' mean energy, so the Huang–Rhys factor is a lower bound. This hybrid's light, as it's calculated here, wasn't checked against measurement.", "Spin–orbit coupling is left out, and could move a level in the 6p shell of Bi by half an eV or more, though hardly one in its 6s shell.", "HSE06 often makes so wide a gap too narrow, by a few tenths of an eV or, in the widest, by over 2 eV, so levels may lie further from one edge or both than is given, and one just inside the true gap may be missed."], "on DD-RSH-CAM": ["Our DFT code then relaxed the perfect cell and six of the defect's structures in DD-RSH-CAM, on the same lattice. The perfect cell's atoms moved by up to 0.01 Å, which gained 0.02 eV, and the defect's structures were given the same moves beforehand. The valence-band top and the gap of 3.20 eV are DD-RSH-CAM's by our DFT code for the crystal's own cell, whose atoms were relaxed likewise, but on a k-mesh and with its symmetry kept. That hardly changed the gap. DD-RSH-CAM's share of exact exchange falls from 100% at short range to 16% at long range, which is the inverse of the crystal's electronic permittivity, and is half way between at 0.4 Å.", "At each structure's end our DFT code searched for a lower electronic state, with the net spin free. The atoms were held in that search, so it can miss a state that is lower only once they have moved. For the states that count it found none more than 0.03 eV lower.", "With r²SCAN, VASP also relaxed the states that are stable or nearly so in a larger supercell, of 128 atoms whose images lie 16.1 Å apart, and corrected them likewise. That changed their energies by +0.09 eV at +2, +0.01 eV at +1, +0.04 eV at 0 and +0.11 eV at −1. DD-RSH-CAM wasn't run in that cell, and its energies at those charges are given the same changes. Any other charge takes the change of the nearest one that was repeated without a trapped carrier. Where its own electron is spread and not trapped, that state takes the change of the one without it.", "As the Fermi level rises through the gap, the defect's charge goes from +2 to +1, then 0, then −1. (+2/+1) lies 0.29 eV above the valence-band top and 2.91 eV below the conduction-band bottom. (+1/0) lies 2.45 eV above the valence-band top and 0.75 eV below the conduction-band bottom. (0/−1) lies 3.05 eV above the valence-band top and 0.16 eV below the conduction-band bottom.", "Counting from the valence-band top, the study from r²SCAN's energies, in HSE06's gap of 2.5 eV, has (+1/0) at 1.98 eV. That puts (+1/0) 0.52 eV below HSE06's conduction-band bottom. That study's energy at a charge of 0 isn't plain r²SCAN's, whose self-interaction tends to spread a carrier. The trapped electron's energy is taken from its orbital, as calculated in the same structure without that carrier.", "At a charge of +2, with one unpaired electron and 76% of the atoms' spin on four Se, it has 4 Se at 2.72 Å, where Zn had 4 Se at 2.47 Å. At a charge of +1, it has 4 Se at 2.78 Å, where Zn had 4 Se at 2.47 Å. At a charge of 0, with one unpaired electron and 55% of the atoms' spin on one Bi, it has 4 Se at 2.78 to 3.18 Å, where Zn had 4 Se at 2.47 Å, and lies 0.8 Å off the site. At a charge of −1, it has 1 Zn at 2.77 Å and 4 Se at 2.80 to 3.34 Å, where Zn had 4 Se at 2.47 Å, and lies 0.8 Å off the site, and one Se atom has moved 0.7 Å away from the defect's site.", "The defect's own relaxation in DD-RSH-CAM gained 0.08 eV at +3, 0.03 eV at +2, 0.02 eV at +1, 0.02 eV at 0 and 0.04 eV at −1. With self-interaction taken out, the study in r²SCAN traps an electron 0.52 eV from the conduction-band bottom, at a charge of 0. Methods can differ by half an eV or more on such a carrier, even on one structure.", "At a charge of 0 the defect can capture a hole from the valence-band top, which frees 2.45 eV. The atoms then move, by 10.6 amu^½ Å in mass-weighted distance, and give 0.81 eV to phonons, so the emission peaks at 1.64 eV. That relaxation includes its change of +0.15 eV from the first supercell to the larger one in r²SCAN. Of the first supercell's 0.66 eV, 0.08 eV is the correction for the cell's size, mostly for the ions' polarisation beyond it. The motion and its forces are only those within the cell. By the forces that set off that motion, the phonons' mean energy is 15 meV, and so the Huang–Rhys factor is 55. That makes the band 0.26 eV wide at half its height in the cold, and 0.49 eV at 300 K. The two states' parabolas cross 0.83 eV up, which is the classical barrier to capture without light. Any error in DD-RSH-CAM's gap passes into these energies. Stiff modes rule the phonons' mean energy, so the Huang–Rhys factor is a lower bound. This hybrid's light, as it's calculated here, wasn't checked against measurement.", "Spin–orbit coupling is left out, and could move a level in the 6p shell of Bi by half an eV or more, though hardly one in its 6s shell. That near the valence-band top, and at so high a charge, (+2/+1) may not lie in the gap at all, given the error of the correction for the cell's size.", "No starting structure put a second electron into the first one's distortion, so a state with two may lie lower than any here, which would deepen its level or add one."]}, "run_times": ["HSE06 single point, with a search for lower states, in our DFT code, 2 runs (64 atoms): 230 to 235 s each on 8 vCPUs (AMD EPYC, Intel Xeon).", "HSE06 relaxation, with a search for lower states, in our DFT code, 7 runs (64 atoms): 91 to 471 s each on 8 vCPUs (AMD EPYC, Intel Xeon).", "HSE06 band edges of the host in our DFT code (16 atoms): 20 s on 16 vCPUs (AMD EPYC).", "HSE06 relaxation of the host's own cell in our DFT code (16 atoms): 105 s on 8 vCPUs (Intel Xeon).", "HSE06 band edges of the host in our DFT code (16 atoms): 64 s on 8 vCPUs (AMD EPYC).", "DD-RSH-CAM single point, with a search for lower states, in our DFT code, 2 runs (64 atoms): 280 to 420 s each on 8 vCPUs (AMD EPYC, Intel Xeon).", "DD-RSH-CAM relaxation, with a search for lower states, in our DFT code, 7 runs (64 atoms): 210 to 1,062 s each on 8 vCPUs (AMD EPYC, Intel Xeon).", "DD-RSH-CAM band edges of the host in our DFT code (16 atoms): 48 s on 16 vCPUs (AMD EPYC).", "DD-RSH-CAM relaxation of the host's own cell in our DFT code (16 atoms): 224 s on 8 vCPUs (Intel Xeon).", "DD-RSH-CAM band edges of the host in our DFT code (16 atoms): 260 s on 8 vCPUs (Intel Xeon).", "HSE06 single point of a reference in our DFT code, 2 runs (2 atoms): 15 to 16 s each on 8 vCPUs (AMD EPYC).", "r²SCAN single point, with a search for lower states, in our DFT code, 3 runs (64 atoms): 57 to 248 s each on 8 vCPUs (AMD EPYC, Intel Xeon).", "r²SCAN single point of a reference in our DFT code, 2 runs (2 atoms): 4 to 16 s each on 8 vCPUs (AMD EPYC, Intel Xeon)."]}